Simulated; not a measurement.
{"material": "amorphous SiO₂/largely crystalline HfO₂ with an oxide layer of 75% Ge and 25% Pm", "family": "dipole layers between amorphous silica and largely crystalline hafnia", "design": {"dopant": "Ge", "codopant": "Pm", "share": 25}, "added_cations_1e14_per_cm2": {"Ge": 5.44, "Pm": 1.81}, "method": "Learned potentials made this structure. NEP89 quenched the two films, and PET-MAD relaxed them, and then, with every mass set to 25 u, melted the middle of the stack at 5000 K, held it at 3200 K for 4.5 ps, cooled it to 1400 K in 9 ps and then to 100 K, and relaxed it. r²SCAN in our DFT code at 500 eV (PAW, Γ point, dipole correction) then relaxed it for up to 12 steps, towards 0.12 eV/Å. Atoms tagged 0 stayed where the potentials put them, and those tagged 2 moved as one body. The undoped stacks' and crystalline oxides' values were calculated beforehand in our DFT code, with the same PAW files. A threshold shift is the vacuum step of a blank, which is the same stack with a layer of HfO₂, less this stack's. The learned potential is poor for open 4f shells, so it melted La in place of Pm, and only the DFT relaxation tells the two apart. There Pm is trivalent, with its 4f electrons held in the core, so their levels are left out of the gap.", "check_against_measurements": "This method missed its check: for six elements, differences between mean shifts were 0.32 V off, where 0.25 was allowed and predicting no change gives 0.44. That supports a large change's direction, and not its size. The other quantities are unchecked. No measured shift was compared for Ge. No measured shift was compared for Pm.", "limits": "There is no silicon channel, gate metal or fixed charge, and the layer was put at the interface by hand. The potentials have no explicit long-range electrostatics. PET-MAD's energies favour large dipoles more than r²SCAN's do, so it probably exaggerates differences between layers. The slab's free faces can set its gap. The melt's height is fixed by an assumed volume for each oxide, which the added thickness mostly repeats.", "note": "This is one small glass. Its step scatters from glass to glass by 0.6 to 1.2 V, depending on the layer, so only the mean of many is a prediction. A state's shares are as our DFT code divides it among the atoms, and another division would give other shares.", "caution": "Some of these results are doubtful; see the notes after them.", "zero_of_the_shifts": "The blank only adds HfO₂ to HfO₂, which should shift nothing, yet its vacuum step lies 0.26 ± 0.05 V from that of the stack with no layer, for an unknown cause. So the zero of these shifts is unsure by about that much, and those from the blank were mostly more negative than the measured ones. This layer's mean shift is negative from the blank and positive from the stack with no layer, so the calculation doesn't show which way it moves a threshold.", "threshold_shift_of_all_cells_V": {"mean": -0.128, "standard_error": 0.075, "cells": 126, "mean_from_the_stack_with_no_layer": 0.147}, "r2SCAN": {"vacuum_step_hafnia_less_silica_eV": -1.418, "slab_gap_eV": 3.971, "highest_filled_state_shares": {"Si": 0.0, "O": 0.95, "Hf": 0.04, "Ge": 0.01, "Pm": 0.0}, "lowest_empty_state_shares": {"Si": 0.03, "O": 0.53, "Hf": 0.28, "Ge": 0.16, "Pm": 0.01}, "threshold_shift_V": -0.366, "largest_force_left_eV_per_angstrom": 0.105, "dopants": {"Ge": {"effective_coordination_number": 4.1, "oxygen_bond_angstrom": 1.777, "share_of_its_oxygens_on_Si": 0.28, "share_of_its_oxygens_on_Hf": 0.64}, "Pm": {"effective_coordination_number": 6.11, "oxygen_bond_angstrom": 2.401, "share_of_its_oxygens_on_Si": 0.33, "share_of_its_oxygens_on_Hf": 0.58}}, "Si_O_Si_bridges": 43, "oxygens_on_one_Si": 10, "O_O_bonds": 0}, "structure_from_the_learned_potentials": {"cell_angstrom": [10.5, 10.5, 29.0], "elements": "Si Si Si O O Si O Si O O O O O Si O Si O Si O O O Si O O Si O O O O O Si Si Si O Si Si O Si O O O O Si O Si O O O O O Si Si O O O Si Si O O O Si O O Si O O O O O O O O O O Hf O Hf Hf Hf O O Hf O O O O O O Hf Hf O Hf Hf O O Hf Hf O O Hf Hf Hf O O O Hf O Hf O Hf Hf O O O O O Hf O O Hf O O O O O O O O O O Hf O O O O O Hf O O Hf O O O Hf O O Ge Ge O O Pm Ge O O Ge O O O Ge O Ge O O Pm O O O", "tags": "01111111100001010101110111110010001100111110011111000000000100001001011121112222112112211221212212122121211122121112112211112121121122212122222111111111111111111111111", "positions_angstrom": [[6.223, 4.49, 6.445], [6.108, 4.456, 9.593], [8.34, 2.508, 10.582], [2.715, 2.692, 11.047], [8.023, 9.636, 13.971], [0.993, 5.164, 11.032], [0.793, 4.949, 9.453], [9.495, 7.553, 11.456], [0.178, 6.452, 11.528], [4.187, 0.811, 5.794], [7.568, 8.087, 5.896], [6.368, 3.982, 7.973], [7.666, 4.291, 5.697], [2.334, 8.521, 13.31], [9.73, 7.758, 7.377], [3.067, 1.143, 11.195], [4.166, 2.169, 7.988], [10.123, 2.963, 12.99], [9.373, 4.705, 7.631], [6.93, 7.453, 14.895], [7.703, 5.354, 16.612], [4.043, 0.243, 14.119], [4.89, 8.663, 6.249], [9.519, 7.75, 15.36], [8.314, 8.084, 14.318], [6.238, 6.05, 9.966], [8.74, 7.489, 12.868], [6.66, 9.05, 10.398], [3.679, 10.112, 8.088], [10.27, 10.38, 7.105], [7.243, 10.256, 9.39], [9.988, 9.17, 8.118], [6.169, 7.696, 6.705], [6.127, 0.39, 8.27], [6.947, 7.508, 9.799], [3.554, 4.05, 11.484], [9.416, 6.224, 5.347], [9.2, 7.764, 5.842], [9.568, 3.004, 9.675], [2.57, 5.361, 11.226], [1.178, 9.568, 13.789], [10.256, 8.955, 11.086], [1.246, 9.261, 10.48], [8.571, 9.499, 8.796], [10.389, 3.931, 8.644], [3.723, 9.131, 14.046], [7.77, 1.038, 10.226], [7.196, 3.621, 10.435], [2.228, 8.463, 11.649], [8.901, 2.465, 12.088], [9.216, 4.729, 6.001], [3.746, 9.859, 6.468], [6.428, 7.874, 8.328], [5.076, 3.48, 5.839], [2.205, 9.547, 5.927], [0.645, 10.102, 5.771], [0.906, 2.618, 6.102], [0.977, 9.071, 8.739], [0.717, 1.18, 5.299], [4.705, 4.089, 10.325], [3.995, 2.358, 6.368], [5.842, 6.102, 6.406], [2.51, 2.918, 5.976], [4.596, 0.791, 8.751], [4.404, 0.826, 10.324], [0.59, 2.769, 7.722], [10.373, 3.712, 5.425], [1.807, 0.272, 10.64], [10.183, 8.895, 5.076], [6.124, 5.502, 18.671], [3.55, 0.772, 12.686], [3.692, 4.061, 13.076], [9.729, 4.677, 22.102], [6.86, 7.894, 17.803], [7.966, 4.666, 18.546], [1.422, 8.52, 16.87], [0.98, 0.542, 22.395], [6.229, 8.451, 23.492], [2.725, 3.204, 23.494], [6.229, 9.924, 22.102], [2.954, 6.593, 18.118], [9.717, 2.268, 19.883], [6.228, 1.952, 21.909], [2.489, 3.864, 18.254], [4.776, 8.581, 19.815], [4.477, 1.907, 23.867], [0.979, 1.912, 23.867], [4.317, 0.832, 20.189], [6.312, 2.121, 19.677], [9.729, 3.206, 23.494], [2.73, 9.927, 22.108], [9.611, 7.612, 19.853], [6.226, 3.203, 23.493], [9.74, 6.387, 18.208], [0.979, 7.16, 23.867], [9.732, 8.455, 23.496], [3.275, 7.731, 16.333], [2.729, 1.955, 21.908], [2.754, 9.545, 19.007], [4.479, 0.54, 22.393], [4.476, 5.789, 22.387], [7.974, 10.056, 18.401], [6.232, 7.201, 21.905], [4.337, 6.138, 20.262], [7.975, 1.908, 23.865], [0.898, 10.154, 18.303], [8.082, 6.064, 20.222], [2.678, 2.318, 19.825], [7.98, 7.158, 23.86], [0.978, 5.794, 22.391], [6.278, 7.214, 19.776], [0.975, 4.354, 23.92], [7.789, 0.138, 16.506], [1.062, 6.139, 20.19], [2.569, 1.314, 17.952], [4.477, 4.349, 23.915], [0.87, 4.985, 18.558], [1.444, 3.075, 15.856], [9.735, 1.957, 21.91], [2.73, 8.453, 23.494], [9.683, 8.849, 17.966], [4.582, 3.301, 19.508], [0.827, 8.636, 19.854], [7.965, 0.8, 20.191], [7.977, 4.35, 23.916], [8.001, 3.37, 20.228], [9.731, 9.927, 22.107], [7.891, 8.645, 19.97], [0.936, 3.426, 20.101], [6.228, 4.674, 22.102], [2.765, 7.654, 19.889], [2.925, 0.95, 15.148], [4.48, 7.156, 23.86], [2.728, 7.204, 21.907], [9.74, 7.206, 21.908], [0.977, 5.912, 16.518], [7.978, 5.789, 22.389], [1.032, 0.871, 20.156], [2.726, 4.677, 22.105], [7.979, 0.539, 22.394], [4.481, 9.597, 23.919], [7.977, 9.599, 23.919], [0.981, 9.603, 23.924], [4.313, 4.889, 18.122], [4.858, 6.335, 16.437], [4.274, 9.192, 17.062], [1.164, 0.588, 14.658], [4.464, 10.011, 18.777], [0.359, 0.522, 16.168], [9.946, 3.866, 14.297], [1.806, 4.799, 14.312], [7.247, 0.417, 14.87], [0.57, 1.679, 13.421], [7.906, 1.94, 14.512], [6.637, 6.723, 16.466], [4.252, 3.519, 16.534], [2.326, 7.183, 14.25], [9.806, 3.727, 18.23], [10.46, 7.416, 16.78], [5.509, 0.494, 14.623], [2.842, 2.52, 16.68], [0.565, 3.968, 12.054], [8.474, 7.173, 10.262], [9.255, 2.453, 16.183], [6.02, 0.334, 18.481], [7.125, 2.893, 17.981], [9.663, 0.906, 18.363]]}, "structure_after_r2SCAN": {"cell_angstrom": [10.5, 10.5, 29.0], "elements": "Si Si Si O O Si O Si O O O O O Si O Si O Si O O O Si O O Si O O O O O Si Si Si O Si Si O Si O O O O Si O Si O O O O O Si Si O O O Si Si O O O Si O O Si O O O O O O O O O O Hf O Hf Hf Hf O O Hf O O O O O O Hf Hf O Hf Hf O O Hf Hf O O Hf Hf Hf O O O Hf O Hf O Hf Hf O O O O O Hf O O Hf O O O O O O O O O O Hf O O O O O Hf O O Hf O O O Hf O O Ge Ge O O Pm Ge O O Ge O O O Ge O Ge O O Pm O O O", "tags": "01111111100001010101110111110010001100111110011111000000000100001001011121112222112112211221212212122121211122121112112211112121121122212122222111111111111111111111111", "positions_angstrom": [[6.223, 4.49, 6.445], [6.114, 4.473, 9.585], [8.327, 2.511, 10.546], [2.664, 2.823, 10.915], [8.126, 9.937, 13.61], [1.016, 5.313, 10.943], [0.775, 5.008, 9.394], [9.516, 7.67, 11.322], [0.241, 6.621, 11.446], [4.187, 0.811, 5.794], [7.568, 8.087, 5.896], [6.368, 3.982, 7.973], [7.666, 4.291, 5.697], [2.331, 8.654, 13.14], [9.73, 7.758, 7.377], [2.985, 1.274, 11.074], [4.166, 2.169, 7.988], [10.132, 3.09, 12.885], [9.373, 4.705, 7.631], [6.873, 7.905, 14.637], [7.694, 5.725, 16.269], [4.053, 0.368, 13.936], [4.89, 8.663, 6.249], [9.503, 8.027, 15.071], [8.303, 8.386, 14.044], [6.31, 6.053, 9.98], [8.664, 7.621, 12.668], [6.686, 9.036, 10.401], [3.679, 10.112, 8.088], [10.27, 10.38, 7.105], [7.246, 10.254, 9.389], [9.988, 9.17, 8.118], [6.169, 7.696, 6.705], [6.127, 0.39, 8.27], [6.991, 7.511, 9.773], [3.517, 4.149, 11.434], [9.416, 6.224, 5.347], [9.2, 7.764, 5.842], [9.559, 3.007, 9.65], [2.591, 5.492, 11.124], [1.2, 9.719, 13.629], [10.25, 9.099, 11.03], [1.235, 9.381, 10.398], [8.571, 9.499, 8.796], [10.389, 3.931, 8.644], [3.709, 9.256, 13.923], [7.77, 1.03, 10.23], [7.164, 3.594, 10.416], [2.266, 8.609, 11.494], [8.918, 2.53, 12.03], [9.216, 4.729, 6.001], [3.746, 9.859, 6.468], [6.428, 7.874, 8.328], [5.076, 3.48, 5.839], [2.205, 9.547, 5.927], [0.645, 10.102, 5.771], [0.906, 2.618, 6.102], [0.977, 9.071, 8.739], [0.717, 1.18, 5.299], [4.702, 4.161, 10.314], [3.995, 2.358, 6.368], [5.842, 6.102, 6.406], [2.51, 2.918, 5.976], [4.596, 0.791, 8.751], [4.372, 0.882, 10.313], [0.59, 2.769, 7.722], [10.373, 3.712, 5.425], [1.733, 0.417, 10.501], [10.183, 8.895, 5.076], [6.133, 5.778, 18.342], [3.395, 0.876, 12.575], [3.561, 4.138, 13.025], [9.708, 4.964, 21.746], [6.833, 8.217, 17.503], [7.975, 4.97, 18.164], [1.406, 8.733, 16.566], [0.959, 0.829, 22.039], [6.208, 8.737, 23.136], [2.704, 3.491, 23.138], [6.208, 10.211, 21.747], [2.956, 6.862, 17.77], [9.681, 2.544, 19.533], [6.208, 2.239, 21.553], [2.544, 4.201, 18.039], [4.76, 8.857, 19.445], [4.456, 2.194, 23.511], [0.958, 2.199, 23.511], [4.299, 1.1, 19.842], [6.32, 2.402, 19.316], [9.708, 3.493, 23.138], [2.709, 10.214, 21.753], [9.594, 7.871, 19.515], [6.205, 3.49, 23.138], [9.731, 6.636, 17.87], [0.958, 7.447, 23.512], [9.711, 8.742, 23.14], [3.287, 8.004, 16.017], [2.708, 2.241, 21.553], [2.726, 9.796, 18.659], [4.458, 0.827, 22.038], [4.456, 6.076, 22.032], [7.926, 10.277, 18.088], [6.211, 7.488, 21.549], [4.329, 6.414, 19.915], [7.954, 2.194, 23.51], [0.866, 10.401, 18.022], [8.082, 6.334, 19.864], [2.691, 2.623, 19.48], [7.959, 7.444, 23.505], [0.957, 6.08, 22.036], [6.252, 7.49, 19.445], [0.954, 4.641, 23.565], [7.832, 0.334, 16.169], [1.037, 6.402, 19.835], [2.653, 1.585, 17.654], [4.456, 4.635, 23.559], [0.866, 5.207, 18.221], [1.55, 3.296, 15.614], [9.714, 2.243, 21.555], [2.709, 8.74, 23.138], [9.661, 9.097, 17.663], [4.624, 3.578, 19.207], [0.805, 8.904, 19.554], [7.936, 1.072, 19.859], [7.956, 4.637, 23.561], [7.973, 3.661, 19.861], [9.71, 10.214, 21.752], [7.877, 8.91, 19.673], [0.889, 3.688, 19.745], [6.207, 4.961, 21.746], [2.747, 7.916, 19.531], [2.976, 1.111, 14.992], [4.459, 7.442, 23.505], [2.707, 7.491, 21.551], [9.718, 7.493, 21.552], [0.934, 6.118, 16.178], [7.957, 6.076, 22.034], [1.013, 1.15, 19.799], [2.705, 4.963, 21.75], [7.958, 0.826, 22.038], [4.46, 9.884, 23.563], [7.956, 9.886, 23.564], [0.96, 9.889, 23.568], [4.325, 5.146, 17.792], [4.861, 6.616, 16.113], [4.268, 9.499, 16.717], [1.183, 0.764, 14.446], [4.428, 10.303, 18.424], [0.365, 0.764, 15.94], [9.962, 3.948, 14.217], [1.663, 4.995, 14.142], [7.28, 0.657, 14.542], [0.646, 1.828, 13.193], [7.831, 2.234, 14.314], [6.608, 7.066, 16.149], [4.339, 3.7, 16.284], [2.314, 7.306, 14.035], [9.787, 3.971, 17.846], [10.455, 7.644, 16.464], [5.548, 0.634, 14.274], [2.978, 2.639, 16.273], [0.543, 4.154, 11.983], [8.557, 7.201, 10.112], [9.168, 2.548, 16.025], [6.004, 0.617, 18.129], [7.19, 3.147, 17.596], [9.611, 1.154, 18.044]]}, "notes_on_the_results": {"known_limit": "Where our DFT code holds a lanthanide's 4f shell in the core, it uses pslibrary's PAW files with an added f projector. That projector was set by agreement with VASP, so a repeat in VASP isn't wholly independent. "}, "run_times": ["melt and quench of 2 cells with the learned potential PET-MAD, 64 runs (167 atoms): 2,065 to 4,726 s each on 4 vCPUs (AMD EPYC, Intel Xeon).", "r²SCAN relaxation in our DFT code, 127 runs (167 atoms): 105 to 1,175 s each on 16 vCPUs (AMD EPYC, Intel Xeon).", "HSE06 single point in our DFT code, 4 runs (167 atoms): 451 to 855 s each on 16 vCPUs (AMD EPYC)."]}